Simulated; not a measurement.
{"formula": "Cs3CaHg2Cl9", "space_group": "P-3m1", "property": "spin–orbit splittings at the band edges", "method": {"name": "r²SCAN with spin–orbit coupling", "program": "dft", "known_error": "In our tests on 11 semiconductors with no atom heavier than tellurium, r²SCAN's split-off energies were typically 5% under the measured ones (in Carrier and Wei, arXiv:cond-mat/0403409), while its gaps are usually too narrow, and its spin splittings have had only one test against measurement (Sakano et al., arXiv:1205.3005)."}, "notes": ["The bands, and so the gap, were made self-consistent with spin–orbit coupling, with no atom moved.", "The crystal has an inversion, which with time reversal keeps every level twofold, so no band's spins are split.", "The remaining notes are on the crystal's structure and ground state.", "The gap of a halide in r²SCAN+rVV10 is typically 25 to 35% too narrow, by our tests."], "structure": {"cell": {"a": 7.51, "c": 9.2}, "sites": [["Cs", "1a", 0, 0, 0], ["Cs", "2d", "1/3", "2/3", 0.33], ["Ca", "1b", 0, 0, 0.5], ["Hg", "2d", "1/3", "2/3", 0.8353], ["Cl", "3e", 0.5, 0, 0], ["Cl", "6i", 0.168, 0.832, 0.6683]], "relaxed_in": "r²SCAN+rVV10", "starting_structure": "a calculated one from the Alexandria database"}, "values": {"r²SCAN_gap_without_the_coupling_eV": 1.74, "r²SCAN_gap_with_the_coupling_eV": 1.69, "valence_top_at": "K", "conduction_bottom_at": "Γ", "valence_spin_splitting_meV": 0, "valence_spin_splitting_coefficient_α_eV_Å": 0, "conduction_spin_splitting_meV": 0, "conduction_spin_splitting_coefficient_α_eV_Å": 0}, "ground_state": {"method": "r²SCAN+rVV10", "program": "dft", "energy_above_hull_meV_per_atom": 11, "magnetic_order": "none"}, "notes_on_the_results": {"notes": ["Without the coupling, neither edge is a threefold level that lies clear of the other bands, so no split-off energy is given."]}, "run_times": {"this_property": ["r²SCAN single point, 2 runs (15 atoms): 10 s (18 k-points) and 17 s (100 k-points) on 4 vCPUs (Intel Xeon).", "r²SCAN single point with band energies, 2 runs (15 atoms, 18 k-points): 12 s (bands at 11 k-points) and 19 s (bands at 25 k-points) on 4 vCPUs (Intel Xeon).", "r²SCAN+SOC single point with band energies (15 atoms, 18 k-points, with a search for the band edges over many further k-points): 13 s on 16 vCPUs (Intel Xeon).", "Together these used 7.3 vCPU-minutes."]}}